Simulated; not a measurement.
{"material": "amorphous Hf₀.₉Mg₀.₁O₁.₃₈N₀.₃₅ on SiGe", "family": "amorphous insulators on silicon, germanium and other cubic channels", "design": {"channel": "SiGe", "host": "Hf", "guest": "Mg", "share": 0.1, "nitrogen": 0.2}, "what": "one periodic stack of amorphous Hf₀.₉Mg₀.₁O₁.₃₈N₀.₃₅ and SiGe(001), with two interfaces", "formula": "Hf40Mg4Ge44N18O73Si44", "method": "A stack is periodic, with two abrupt interfaces on SiGe(001), and has no native oxide, interlayer, hydrogen or fixed charge. The insulator has just enough extra anions to take the electrons of the faces' cut bonds. The channel is an unstrained, ordered cell of eight atoms, and not a random alloy. The insulator was melted and quenched between the faces by the learned potential PET-MAD, with every mass set to 25 u, under restraints that keep the channel whole, its back bonds free of anions, the anions apart and the film unpolarised. Then r²SCAN relaxed it for up to about eight steps at one k-point, with the channel's inner planes held, and lined up the two sides by the potentials at their atoms. The insulator's edges are medians over 6 cells of the glass alone, which PET-MAD quenched and r²SCAN relaxed. They are from PBE0 with 1/ε∞ of exact exchange, in one snapshot of PET-MAD's zero-point and 300 K vibrations. The channel's edges are HSE06's at r²SCAN's lattice, with the valence edge raised as spin–orbit coupling raises r²SCAN's. The code is our DFT code, but for the channel's lattice and spin–orbit shift and the glass's ε∞, which are VASP's.", "check_against_measurements": {"summary": "This method failed its check, against internal photoemission from one group on 12 channels and photoemission from seven groups on silicon. Between channels, a change in the insulator's conduction edge over the channel's valence edge was 0.68 eV off (root mean square), where 0.5 was allowed and predicting no change gives 0.70. A change of insulator was 0.69 eV off for electrons, against 0.64, and 0.87 for holes, against 0.92. Without silica, both were about twice as far off as predicting no change. Against internal photoemission, the conduction edges of insulators other than silica lay 0.5 eV too low on silicon, on average, and 0.5 eV too high on germanium. Barriers for holes were 0.7 eV too high on average, and Al₂O₃'s and HfO₂'s on silicon 0.9 to 2.3 eV too high. Nine of the alloy channels weren't compared, SiGe among them. The channel's gap, which the barrier for electrons subtracts, is unchecked, as are the density, the permittivity and the bonds.", "properties": {}}, "caveats": ["The potential feels no long-range field, and it sets where the ions near the interface end up, and so the interface's dipole. Melting eight pairs again in r²SCAN moved their mean barriers by up to 0.7 eV, and the standard errors leave that out.", "A stack has a gap if r²SCAN gives it over 0.3 eV at its one k-point. The others are averaged in, and the mean is unsound if they are the majority.", "By our own rule, a cell is partly crystallised if its cations' strongest Bragg peak is over half a perfect crystal's. Glassy ones have 0.15 to 0.4 of it, and some lie between.", "The hybrid's gaps of these glasses can miss those of real films by about 2 eV either way. Silica's is 9.9 eV against a measured 8.9 (Afanas'ev and Stesmans, 2000)."], "this_stack": {"electron_barrier_ev": 1.8, "hole_barrier_ev": 2.077, "r2scan_gap_at_one_k_point_ev": 0.194}, "mean_of_all_stacks": {"electron_barrier_ev": 1.628, "hole_barrier_ev": 2.249, "percent_with_a_gap": 70.0}, "partly_crystallised": false, "strongest_bragg_peak_of_the_cations": 0.223, "mean_atom_of_the_channel_faces": {"bonds_to_insulator_anions": 1.875, "bonds_to_insulator_cations": 0.125, "bonds_along_the_face": 0.0, "share_with_under_four_bonds": 0.125}, "largest_force_left_ev_angstrom": 0.986, "quench_ps": 13.8, "structure_from_learned_potential": {"lattice_angstrom": [[11.106, 0.0, 0.0], [0.0, 11.106, 0.0], [0.0, 0.0, 31.26]], "sites_fractional": [["Si", 0.0323, 0.9923, 0.4496], ["Ge", 0.2261, 0.214, 0.4453], ["Si", 0.991, 0.4939, 0.4452], ["Ge", 0.2901, 0.7897, 0.446], ["Si", 0.5035, 0.9795, 0.4443], ["Ge", 0.7915, 0.2866, 0.4352], ["Si", 0.5224, 0.5237, 0.4528], ["Ge", 0.7106, 0.7338, 0.4463], ["Si", 0.1234, 0.3743, 0.4028], ["Ge", 0.3882, 0.1213, 0.4022], ["Si", 0.134, 0.8757, 0.3989], ["Ge", 0.3867, 0.6257, 0.4037], ["Si", 0.6203, 0.3847, 0.4029], ["Ge", 0.8857, 0.1086, 0.4034], ["Si", 0.6152, 0.8673, 0.3954], ["Ge", 0.8756, 0.6318, 0.4028], ["Si", 0.0038, 0.2472, 0.3575], ["Ge", 0.2529, 0.0059, 0.3553], ["Si", 0.0042, 0.7504, 0.357], ["Ge", 0.2503, 0.5015, 0.3586], ["Si", 0.5054, 0.2525, 0.3574], ["Ge", 0.7467, 0.9983, 0.356], ["Si", 0.4975, 0.744, 0.3535], ["Ge", 0.7499, 0.5058, 0.3567], ["Si", 0.1223, 0.125, 0.3109], ["Ge", 0.3778, 0.375, 0.3109], ["Si", 0.1223, 0.625, 0.3109], ["Ge", 0.3778, 0.875, 0.3109], ["Si", 0.6223, 0.125, 0.3109], ["Ge", 0.8778, 0.375, 0.3109], ["Si", 0.6223, 0.625, 0.3109], ["Ge", 0.8778, 0.875, 0.3109], ["Si", 0.0027, 0.0, 0.2665], ["Ge", 0.2472, 0.25, 0.2665], ["Si", 0.0027, 0.5, 0.2665], ["Ge", 0.2472, 0.75, 0.2665], ["Si", 0.5027, 0.0, 0.2665], ["Ge", 0.7472, 0.25, 0.2665], ["Si", 0.5027, 0.5, 0.2665], ["Ge", 0.7472, 0.75, 0.2665], ["Si", 0.1223, 0.375, 0.2221], ["Ge", 0.3778, 0.125, 0.2221], ["Si", 0.1223, 0.875, 0.2221], ["Ge", 0.3778, 0.625, 0.2221], ["Si", 0.6223, 0.375, 0.2221], ["Ge", 0.8778, 0.125, 0.2221], ["Si", 0.6223, 0.875, 0.2221], ["Ge", 0.8778, 0.625, 0.2221], ["Si", 0.0027, 0.25, 0.1776], ["Ge", 0.2472, 0.0, 0.1776], ["Si", 0.0027, 0.75, 0.1776], ["Ge", 0.2472, 0.5, 0.1776], ["Si", 0.5027, 0.25, 0.1776], ["Ge", 0.7472, 0.0, 0.1776], ["Si", 0.5027, 0.75, 0.1776], ["Ge", 0.7472, 0.5, 0.1776], ["Si", 0.1223, 0.125, 0.1332], ["Ge", 0.3778, 0.375, 0.1332], ["Si", 0.1223, 0.625, 0.1332], ["Ge", 0.3778, 0.875, 0.1332], ["Si", 0.6223, 0.125, 0.1332], ["Ge", 0.8778, 0.375, 0.1332], ["Si", 0.6223, 0.625, 0.1332], ["Ge", 0.8778, 0.875, 0.1332], ["Si", 0.9957, 0.0106, 0.0897], ["Ge", 0.2481, 0.2457, 0.0902], ["Si", 1.0, 0.5049, 0.0897], ["Ge", 0.2481, 0.7467, 0.0884], ["Si", 0.505, 0.0025, 0.0881], ["Ge", 0.7445, 0.2478, 0.0863], ["Si", 0.5023, 0.5041, 0.0868], ["Ge", 0.7448, 0.7477, 0.0875], ["Si", 0.1144, 0.3681, 0.0501], ["Ge", 0.3809, 0.1303, 0.0445], ["Si", 0.1198, 0.885, 0.051], ["Ge", 0.3757, 0.6261, 0.04], ["Si", 0.6196, 0.3764, 0.0423], ["Ge", 0.8755, 0.1247, 0.0392], ["Si", 0.6191, 0.8741, 0.0429], ["Ge", 0.8793, 0.6267, 0.0433], ["Si", 0.9848, 0.2755, 0.9997], ["Ge", 0.2499, 0.9959, 0.003], ["Si", 0.9941, 0.7763, 0.0062], ["Ge", 0.2568, 0.4619, 0.0038], ["Si", 0.475, 0.2747, 0.9983], ["Ge", 0.7713, 0.9658, 0.9957], ["Si", 0.4695, 0.7855, 0.998], ["Ge", 0.7724, 0.4788, 0.9984], ["O", 0.5482, 0.1992, 0.9617], ["O", 0.1864, 0.4905, 0.7424], ["O", 0.1713, 0.4784, 0.9514], ["O", 0.559, 0.611, 0.8617], ["Hf", 0.6831, 0.7114, 0.8285], ["Hf", 0.9191, 0.0741, 0.6822], ["Hf", 0.5567, 0.1151, 0.7933], ["Hf", 0.721, 0.655, 0.5369], ["O", 0.057, 0.0596, 0.7286], ["N", 0.2494, 0.9781, 0.6427], ["N", 0.062, 0.3005, 0.5556], ["Hf", 0.6365, 0.1846, 0.6697], ["Mg", 0.8506, 0.114, 0.5829], ["N", 0.2678, 0.4671, 0.5828], ["O", 0.3847, 0.6738, 0.7283], ["O", 0.0552, 0.5771, 0.4816], ["Hf", 0.6323, 0.9318, 0.6096], ["Hf", 0.6855, 0.6567, 0.6438], ["O", 0.01, 0.7021, 0.7272], ["N", 0.9882, 0.5639, 0.8016], ["O", 0.8914, 0.8601, 0.9839], ["O", 0.762, 0.0616, 0.6401], ["O", 0.822, 0.2894, 0.5974], ["O", 0.9744, 0.9046, 0.4877], ["O", 0.0937, 0.7209, 0.9742], ["Hf", 0.9122, 0.3818, 0.6553], ["O", 0.0674, 0.2453, 0.9577], ["O", 0.2011, 0.3749, 0.8631], ["N", 0.1128, 0.7492, 0.5785], ["O", 0.3595, 0.2181, 0.8932], ["Hf", 0.5428, 0.2177, 0.899], ["O", 0.2749, 0.2063, 0.5847], ["O", 0.9132, 0.433, 0.7166], ["O", 0.1703, 0.2833, 0.7856], ["N", 0.6085, 0.0915, 0.8575], ["O", 0.1052, 0.7751, 0.8761], ["O", 0.0588, 0.4791, 0.6336], ["N", 0.1154, 0.1062, 0.4703], ["O", 0.0197, 0.5711, 0.8965], ["Mg", 0.349, 0.8627, 0.5304], ["O", 0.5876, 0.9472, 0.7652], ["O", 0.8608, 0.0583, 0.8593], ["Hf", 0.7239, 0.9594, 0.8814], ["O", 0.0163, 0.0458, 0.5715], ["N", 0.837, 0.9646, 0.7258], ["O", 0.9936, 0.9379, 0.6528], ["O", 0.5037, 0.3999, 0.8943], ["Hf", 0.873, 0.5885, 0.7482], ["O", 0.7044, 0.536, 0.9508], ["N", 0.7074, 0.4888, 0.7589], ["O", 0.8944, 0.6617, 0.5405], ["O", 0.2227, 0.7629, 0.498], ["Hf", 0.8182, 0.2239, 0.8484], ["O", 0.3679, 0.6464, 0.622], ["O", 0.7876, 0.5047, 0.6351], ["O", 0.8435, 0.1669, 0.5179], ["Hf", 0.5439, 0.5556, 0.7371], ["O", 0.7881, 0.58, 0.8558], ["N", 0.9009, 0.3788, 0.4644], ["N", 0.737, 0.8125, 0.4976], ["O", 0.726, 0.0024, 0.5603], ["O", 0.4172, 0.2189, 0.8039], ["Hf", 0.2706, 0.2074, 0.8372], ["O", 0.5875, 0.8379, 0.8597], ["O", 0.8108, 0.7544, 0.7782], ["O", 0.3002, 0.1704, 0.7182], ["Hf", 0.3588, 0.377, 0.5357], ["Hf", 0.4293, 0.4722, 0.6256], ["Hf", 0.3644, 0.0539, 0.603], ["O", 0.1997, 0.6962, 0.6741], ["Hf", 0.213, 0.8845, 0.8327], ["O", 0.1734, 0.8674, 0.7401], ["O", 0.5217, 0.0771, 0.6368], ["O", 0.2796, 0.7428, 0.7974], ["Hf", 0.2425, 0.0089, 0.7064], ["O", 0.2436, 0.9884, 0.556], ["N", 0.6288, 0.6112, 0.4756], ["Hf", 0.9915, 0.8695, 0.7482], ["Mg", 0.0558, 0.1445, 0.7826], ["N", 0.4031, 0.8925, 0.4698], ["O", 0.5753, 0.7161, 0.7721], ["O", 0.2804, 0.2423, 0.5001], ["O", 0.7216, 0.9909, 0.943], ["O", 0.0282, 0.8449, 0.8087], ["O", 0.7696, 0.6838, 0.7009], ["N", 0.3689, 0.3674, 0.9765], ["Hf", 0.1427, 0.1415, 0.5356], ["Hf", 0.7642, 0.9902, 0.4997], ["O", 0.4695, 0.9162, 0.5787], ["N", 0.8949, 0.3857, 0.9763], ["Hf", 0.8966, 0.332, 0.5295], ["Hf", 0.1577, 0.3309, 0.6113], ["Hf", 0.9593, 0.6951, 0.8474], ["O", 0.545, 0.5732, 0.6733], ["O", 0.6037, 0.5725, 0.5898], ["Hf", 0.1637, 0.6617, 0.9204], ["O", 0.3214, 0.8546, 0.8828], ["Hf", 0.3291, 0.4173, 0.9112], ["Hf", 0.6716, 0.4016, 0.5903], ["O", 0.1567, 0.0681, 0.8295], ["O", 0.3933, 0.9053, 0.7097], ["Hf", 0.1838, 0.6179, 0.6166], ["O", 0.5929, 0.3433, 0.65], ["O", 0.8161, 0.8058, 0.8626], ["N", 0.4966, 0.3587, 0.5743], ["N", 0.3326, 0.6001, 0.9068], ["Hf", 0.2907, 0.3481, 0.7293], ["O", 0.4413, 0.4183, 0.7476], ["O", 0.6135, 0.1957, 0.7317], ["O", 0.6914, 0.2462, 0.8023], ["Hf", 0.4251, 0.8342, 0.7668], ["Hf", 0.1963, 0.6661, 0.7384], ["Hf", 0.0135, 0.3956, 0.924], ["O", 0.9202, 0.2683, 0.7876], ["Hf", 0.0419, 0.732, 0.5164], ["Hf", 0.6691, 0.4895, 0.8928], ["O", 0.812, 0.2412, 0.6899], ["Hf", 0.1068, 0.9199, 0.6045], ["O", 0.3562, 0.8752, 0.9919], ["O", 0.4307, 0.4648, 0.4872], ["O", 0.6196, 0.8341, 0.6675], ["Hf", 0.767, 0.319, 0.7497], ["Mg", 0.3772, 0.7566, 0.6711], ["N", 0.9569, 0.3315, 0.8682], ["O", 0.3066, 0.3846, 0.6642], ["Hf", 0.7055, 0.8451, 0.729], ["O", 0.6101, 0.0433, 0.4734], ["O", 0.762, 0.4584, 0.5384], ["O", 0.7099, 0.7712, 0.5926], ["O", 0.3651, 0.9683, 0.8028], ["O", 0.5231, 0.7543, 0.9514], ["O", 0.7101, 0.3099, 0.8916], ["Hf", 0.0495, 0.3992, 0.8177], ["O", 0.0307, 0.2365, 0.6514], ["Hf", 0.4507, 0.7382, 0.8939]]}, "structure_after_r2scan": {"lattice_angstrom": [[11.106, 0.0, 0.0], [0.0, 11.106, 0.0], [0.0, 0.0, 31.26]], "sites_fractional": [["Si", 0.0312, 0.9915, 0.4473], ["Ge", 0.226, 0.2097, 0.4457], ["Si", 0.9934, 0.4898, 0.4438], ["Ge", 0.2898, 0.7885, 0.4431], ["Si", 0.5061, 0.976, 0.4418], ["Ge", 0.795, 0.2853, 0.434], ["Si", 0.5221, 0.52, 0.4496], ["Ge", 0.7115, 0.7301, 0.4436], ["Si", 0.1258, 0.37, 0.4025], ["Ge", 0.389, 0.1223, 0.4027], ["Si", 0.1344, 0.8743, 0.3975], ["Ge", 0.3846, 0.6237, 0.4026], ["Si", 0.6217, 0.3802, 0.4018], ["Ge", 0.8846, 0.1063, 0.4028], ["Si", 0.6165, 0.8636, 0.3935], ["Ge", 0.8782, 0.63, 0.4025], ["Si", 0.0041, 0.2473, 0.3568], ["Ge", 0.254, 0.0064, 0.3549], ["Si", 0.0038, 0.7499, 0.356], ["Ge", 0.2491, 0.4989, 0.3575], ["Si", 0.5045, 0.2515, 0.3564], ["Ge", 0.7463, 0.9972, 0.3551], ["Si", 0.4956, 0.7424, 0.3525], ["Ge", 0.7504, 0.5048, 0.3562], ["Si", 0.1223, 0.125, 0.3109], ["Ge", 0.3778, 0.375, 0.3109], ["Si", 0.1223, 0.625, 0.3109], ["Ge", 0.3778, 0.875, 0.3109], ["Si", 0.6223, 0.125, 0.3109], ["Ge", 0.8778, 0.375, 0.3109], ["Si", 0.6223, 0.625, 0.3109], ["Ge", 0.8778, 0.875, 0.3109], ["Si", 0.0027, 0.0, 0.2665], ["Ge", 0.2472, 0.25, 0.2665], ["Si", 0.0027, 0.5, 0.2665], ["Ge", 0.2472, 0.75, 0.2665], ["Si", 0.5027, 0.0, 0.2665], ["Ge", 0.7472, 0.25, 0.2665], ["Si", 0.5027, 0.5, 0.2665], ["Ge", 0.7472, 0.75, 0.2665], ["Si", 0.1223, 0.375, 0.2221], ["Ge", 0.3778, 0.125, 0.2221], ["Si", 0.1223, 0.875, 0.2221], ["Ge", 0.3778, 0.625, 0.2221], ["Si", 0.6223, 0.375, 0.2221], ["Ge", 0.8778, 0.125, 0.2221], ["Si", 0.6223, 0.875, 0.2221], ["Ge", 0.8778, 0.625, 0.2221], ["Si", 0.0027, 0.25, 0.1776], ["Ge", 0.2472, 0.0, 0.1776], ["Si", 0.0027, 0.75, 0.1776], ["Ge", 0.2472, 0.5, 0.1776], ["Si", 0.5027, 0.25, 0.1776], ["Ge", 0.7472, 0.0, 0.1776], ["Si", 0.5027, 0.75, 0.1776], ["Ge", 0.7472, 0.5, 0.1776], ["Si", 0.1223, 0.125, 0.1332], ["Ge", 0.3778, 0.375, 0.1332], ["Si", 0.1223, 0.625, 0.1332], ["Ge", 0.3778, 0.875, 0.1332], ["Si", 0.6223, 0.125, 0.1332], ["Ge", 0.8778, 0.375, 0.1332], ["Si", 0.6223, 0.625, 0.1332], ["Ge", 0.8778, 0.875, 0.1332], ["Si", 0.9936, 0.0121, 0.0896], ["Ge", 0.2449, 0.2493, 0.0905], ["Si", 0.9995, 0.5047, 0.0892], ["Ge", 0.2501, 0.7449, 0.0888], ["Si", 0.5066, 0.9996, 0.0881], ["Ge", 0.7448, 0.2476, 0.086], ["Si", 0.5016, 0.504, 0.0867], ["Ge", 0.7462, 0.747, 0.0876], ["Si", 0.1121, 0.3687, 0.0484], ["Ge", 0.3864, 0.1398, 0.046], ["Si", 0.1099, 0.8762, 0.0522], ["Ge", 0.3719, 0.6228, 0.039], ["Si", 0.6202, 0.3774, 0.0418], ["Ge", 0.8748, 0.1253, 0.0372], ["Si", 0.6212, 0.8717, 0.0419], ["Ge", 0.8781, 0.6253, 0.0418], ["Si", 0.9849, 0.2763, 0.9977], ["Ge", 0.2671, 0.9798, 0.0179], ["Si", 0.9913, 0.7724, 0.0035], ["Ge", 0.2545, 0.4606, 0.0021], ["Si", 0.4776, 0.2794, 0.9971], ["Ge", 0.7703, 0.9652, 0.9944], ["Si", 0.4711, 0.7795, 0.9989], ["Ge", 0.7718, 0.477, 0.997], ["O", 0.5467, 0.1979, 0.9617], ["O", 0.163, 0.4825, 0.7404], ["O", 0.1716, 0.4812, 0.9502], ["O", 0.5483, 0.6109, 0.8619], ["Hf", 0.6647, 0.7145, 0.8276], ["Hf", 0.9098, 0.0758, 0.6817], ["Hf", 0.5508, 0.1127, 0.7913], ["Hf", 0.7199, 0.6507, 0.5336], ["O", 0.0222, 0.055, 0.7341], ["N", 0.2687, 0.9313, 0.639], ["N", 0.0559, 0.2947, 0.5545], ["Hf", 0.6336, 0.1746, 0.6681], ["Mg", 0.8499, 0.1113, 0.5807], ["N", 0.2581, 0.4625, 0.5813], ["O", 0.3599, 0.6792, 0.7257], ["O", 0.0625, 0.5718, 0.4793], ["Hf", 0.6309, 0.9239, 0.6059], ["Hf", 0.6627, 0.6468, 0.6428], ["O", 0.9846, 0.6991, 0.725], ["N", 0.9722, 0.5634, 0.7991], ["O", 0.8905, 0.8595, 0.9819], ["O", 0.7637, 0.0545, 0.6367], ["O", 0.8129, 0.2869, 0.5947], ["O", 0.9686, 0.9034, 0.4844], ["O", 0.0934, 0.72, 0.9721], ["Hf", 0.8971, 0.3811, 0.6528], ["O", 0.0677, 0.2455, 0.9558], ["O", 0.1932, 0.3674, 0.8621], ["N", 0.1005, 0.7425, 0.5754], ["O", 0.3568, 0.2126, 0.8904], ["Hf", 0.5383, 0.2156, 0.8987], ["O", 0.2542, 0.1851, 0.5904], ["O", 0.8901, 0.4343, 0.714], ["O", 0.159, 0.2752, 0.7851], ["N", 0.6007, 0.0911, 0.8564], ["O", 0.0724, 0.7832, 0.8786], ["O", 0.0436, 0.4736, 0.6309], ["N", 0.1157, 0.1015, 0.4694], ["O", 0.0236, 0.5675, 0.8927], ["Mg", 0.3498, 0.8621, 0.5265], ["O", 0.5678, 0.9445, 0.7643], ["O", 0.8527, 0.0605, 0.8564], ["Hf", 0.7172, 0.9606, 0.88], ["O", 0.0127, 0.0351, 0.5699], ["N", 0.8141, 0.9509, 0.717], ["O", 0.038, 0.9686, 0.657], ["O", 0.4969, 0.3964, 0.8924], ["Hf", 0.8495, 0.5863, 0.7469], ["O", 0.7001, 0.534, 0.9498], ["N", 0.6831, 0.4865, 0.7576], ["O", 0.8921, 0.6513, 0.5333], ["O", 0.2206, 0.7621, 0.4951], ["Hf", 0.8097, 0.2269, 0.847], ["O", 0.3497, 0.6451, 0.6231], ["O", 0.7727, 0.5026, 0.6314], ["O", 0.8406, 0.1672, 0.5151], ["Hf", 0.5148, 0.5524, 0.7373], ["O", 0.7753, 0.5819, 0.8545], ["N", 0.9004, 0.3778, 0.4637], ["N", 0.736, 0.8076, 0.4949], ["O", 0.731, 0.9926, 0.5579], ["O", 0.3983, 0.1973, 0.797], ["Hf", 0.2608, 0.1975, 0.8359], ["O", 0.5725, 0.8397, 0.8606], ["O", 0.7873, 0.7552, 0.7754], ["O", 0.2482, 0.1664, 0.707], ["Hf", 0.3509, 0.3793, 0.5326], ["Hf", 0.415, 0.472, 0.6238], ["Hf", 0.3652, 0.04, 0.6023], ["O", 0.1707, 0.6884, 0.6722], ["Hf", 0.1857, 0.8763, 0.8349], ["O", 0.1432, 0.8617, 0.7366], ["O", 0.5225, 0.0664, 0.6344], ["O", 0.2464, 0.7377, 0.796], ["Hf", 0.2007, 0.998, 0.6984], ["O", 0.2402, 0.9795, 0.5542], ["N", 0.6279, 0.6081, 0.472], ["Hf", 0.9631, 0.8653, 0.7482], ["Mg", 0.0381, 0.1408, 0.7861], ["N", 0.4043, 0.8886, 0.4664], ["O", 0.5487, 0.7126, 0.7729], ["O", 0.2788, 0.2358, 0.5012], ["O", 0.7189, 0.9907, 0.9417], ["O", 0.0087, 0.8375, 0.8079], ["O", 0.746, 0.6772, 0.6992], ["N", 0.3684, 0.367, 0.9753], ["Hf", 0.1371, 0.1361, 0.5358], ["Hf", 0.7673, 0.9841, 0.4975], ["O", 0.4742, 0.9169, 0.5719], ["N", 0.8945, 0.3857, 0.9744], ["Hf", 0.8911, 0.3313, 0.5294], ["Hf", 0.1495, 0.3236, 0.6124], ["Hf", 0.9417, 0.689, 0.8471], ["O", 0.5272, 0.558, 0.6741], ["O", 0.5756, 0.5588, 0.5917], ["Hf", 0.1642, 0.6714, 0.9165], ["O", 0.2856, 0.825, 0.8893], ["Hf", 0.3217, 0.4129, 0.9092], ["Hf", 0.6557, 0.3936, 0.5875], ["O", 0.1415, 0.0627, 0.8312], ["O", 0.3619, 0.9185, 0.7145], ["Hf", 0.1689, 0.611, 0.615], ["O", 0.5896, 0.3296, 0.647], ["O", 0.8007, 0.8078, 0.8592], ["N", 0.4811, 0.3464, 0.5723], ["N", 0.3287, 0.5924, 0.903], ["Hf", 0.2656, 0.3394, 0.7272], ["O", 0.4153, 0.412, 0.7468], ["O", 0.6035, 0.1912, 0.7299], ["O", 0.6802, 0.2461, 0.8011], ["Hf", 0.3981, 0.8323, 0.7676], ["Hf", 0.1694, 0.6614, 0.7367], ["Hf", 0.014, 0.3957, 0.9214], ["O", 0.9074, 0.2748, 0.7867], ["Hf", 0.0411, 0.7284, 0.5127], ["Hf", 0.6594, 0.4891, 0.8921], ["O", 0.8042, 0.236, 0.6892], ["Hf", 0.1143, 0.9111, 0.6008], ["O", 0.361, 0.8768, 0.991], ["O", 0.4292, 0.4623, 0.484], ["O", 0.5993, 0.8268, 0.6633], ["Hf", 0.7505, 0.3198, 0.7481], ["Mg", 0.34, 0.7781, 0.6675], ["N", 0.9499, 0.333, 0.8662], ["O", 0.2896, 0.3832, 0.6627], ["Hf", 0.6797, 0.8387, 0.7255], ["O", 0.6143, 0.0386, 0.4704], ["O", 0.7487, 0.4558, 0.5366], ["O", 0.6987, 0.7566, 0.5899], ["O", 0.346, 0.9468, 0.8121], ["O", 0.5162, 0.7465, 0.9514], ["O", 0.7035, 0.311, 0.8906], ["Hf", 0.0412, 0.4005, 0.8153], ["O", 0.016, 0.2357, 0.6496], ["Hf", 0.4407, 0.7353, 0.8942]]}, "definitions": "The barrier for holes is the channel's valence edge less the insulator's, and that for electrons is the insulator's conduction edge less the channel's. By our own rule, the glass's valence edge passes over one filled level for every 20 anions, which in oxides usually puts it 0.2 to 0.7 eV under the highest, and with nitrogen can put it further. Its conduction edge passes over up to as many empty levels that are spread over fewer than ten atoms.", "run_times": ["r²SCAN and HSE06 on the channel's crystal in our DFT code (8 atoms): 40 s on 16 vCPUs (AMD EPYC).", "melt, quench and vibrations of the glass with PET-MAD, 6 runs (109 atoms): 1,259 to 2,112 s each on 4 vCPUs (AMD EPYC, Intel Xeon).", "r²SCAN relaxation of the glass in our DFT code, 6 runs (109 atoms): 216 to 1,172 s each on 16 vCPUs (AMD EPYC, Intel Xeon).", "levels of the glass in our DFT code, once with HSE06 and twice with dielectric-dependent PBE0, 6 runs (109 atoms): 766 to 1,844 s each on 16 vCPUs (Intel Xeon).", "melt and quench of the insulator on the channel with PET-MAD, 10 runs (223 atoms): 515 to 1,084 s each on 16 vCPUs (AMD EPYC, Intel Xeon).", "r²SCAN relaxation of the stack in our DFT code, 10 runs (223 atoms): 177 to 612 s each on 16 vCPUs (AMD EPYC, Intel Xeon)."]}